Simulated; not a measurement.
{"formula": "K3NpPu3S8", "space_group": "R-3m", "property": "Mössbauer parameters", "of": {"nucleus": "237Np"}, "method": {"name": "r²SCAN+rVV10", "program": "dft", "known_error": "In our tests its isomer shifts missed 6 measured ones by 6 mm/s on average, of a range of 92."}, "notes": ["The parameters are for atoms at rest. They are calculated with harder PAW data than usual. Velocities are for the γ ray of 59.54 keV. The coupling is eQVzz, for the ground level's tabulated quadrupole moment Q of +3886 mb (Stone, IAEA, INDC(NDS)-0833, 2021).", "The isomer shift is against NpAl₂, from the density at the nucleus by a straight line that is fitted to the measured shifts of 6 sites. So few sites, of which only one is in a metal, make the known error itself unsure. The one of Np(VI) was missed by 16 mm/s when it was left out of the fit. We haven't compared this nucleus's calculated couplings with measured ones.", "Spin–orbit coupling is left out, which can move the gradients at and beside Np and Pu. In our tests it moved some heavy elements' by next to nothing, and Bi's in Bi₂Se₃ by over half.", "The gradients are those of the magnetic state, whose order, uneven filling of the orbitals or slight distortion can give a site a gradient or an asymmetry that the structure's symmetry forbids.", "The remaining notes are on the crystal's structure and ground state.", "A partly filled 5f shell has several states in r²SCAN, and a calculation can end in one that is up to 0.1 eV per atom above the lowest, with another gap and another ranking of the magnetic orders.", "The ground state's moments on neptunium and plutonium are the spins alone, without the orbital moments that spin–orbit coupling brings. The real moments on neptunium and plutonium, and their order, may be quite different, or they may vanish.", "r²SCAN puts the filled 5f levels of neptunium and plutonium too high and the empty ones too low, so the real gap may be much wider than r²SCAN's.", "With spin–orbit coupling a gap in r²SCAN+rVV10 is usually too narrow, so it needn't be nearer the real one than the gap without.", "r²SCAN+rVV10 can choose the wrong magnetic order, or give one to a crystal that really has none."], "caution": "The crystal's structure or ground state is in some doubt; see the notes after the results.", "values": {"sites": {"Np": {"isomer_shift_mm_per_s": 2, "quadrupole_coupling_mm_per_s": null}}}, "structure": {"cell": {"a": 8.207, "c": 21.852}, "sites": [["K", "9d", 0.5, 0, 0.5], ["Np", "3a", 0, 0, 0], ["Pu", "9e", 0.5, 0, 0], ["S", "6c", 0, 0, 0.2653], ["S", "18h", 0.1616, 0.8384, 0.0661]], "relaxed_in": "r²SCAN+rVV10", "starting_structure": "a calculated one from the Alexandria database"}, "ground_state": {"method": "r²SCAN+rVV10", "program": "dft", "energy_above_hull_meV_per_atom": 8, "magnetic_order": "ferromagnetic", "kind_of_order_is_decided_in_this_method": false}, "notes_on_the_results": {"notes": ["At Np the calculation gives a quadrupole coupling eQVzz of +40.35 mm/s, from Vzz = +20.6 along c and η = 0, with Vzz in 10²¹ V/m².", "No quadrupole coupling is given as a value, since the f shell may be partly filled, and this calculation can't be relied on for which of its orbitals are filled.", "No hyperfine field is given, since at Np it usually comes mostly from the 5f electrons' orbital moment, which needs spin–orbit coupling.", "The remaining notes are on the crystal's structure and ground state.", "The magnetic order is undecided, since the states that were compared may fill their orbitals differently."]}, "run_times": {"this_property": ["r²SCAN+rVV10 single point with electric field gradients (15 atoms, 98 k-points, spin-polarised, 800 eV cutoff): 3.9 min on 16 vCPUs (Intel Xeon)."]}}